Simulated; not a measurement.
{"material": "amorphous Al₅₉Si₂₂La₁₉ oxide", "family": "amorphous high-κ oxides", "design": {"base": "Al", "second": "La", "second_percent": 19, "third": "Si", "third_percent": 22, "fourth": null, "fourth_percent": 0, "nitrogen": 0}, "nominal_atomic_percent": {"Al": 22.61, "La": 7.28, "O": 61.69, "Si": 8.43}, "method": "One cell of this glass, which learned potentials quenched from the melt and DFT then relaxed. One cell's values scatter about the glass's. Springs kept the hot anions from pairing. So fast a quench leaves more disorder than a real glass has, and the composition may really crystallise or unmix. VASP then calculated the cells in r²SCAN+rVV10 at one k-point, without spin. A cell counts as relaxed if no force is over 0.15 eV/Å. A learned potential proposes how the ions follow a strain or a field, and directions in which it slides are pinned. That can leave one cell's modulus a fifth too high. The moduli are Voigt's averages, an upper bound. Neighbours are counted within 1.32 times the cation's usual distance to its three nearest anions, and their means are over the cations. The mean bond length averages each kind of bond's median. The formation energy is from the elements' crystals and molecules, whose runs had their own cutoff and k-meshes, with no correction. The electrons' responses are plain r²SCAN's. The spectrum is of independent electrons on a finer mesh, with the empty bands raised by HSE06's shift. Tauc's line is fitted where α is 30,000 to 200,000 per cm, and no gap is given where it ends well below the cells' lowest transitions. The index is at 633 nm, from ε∞ in a finite field, with that spectrum's dispersion.", "check_against_measurements": {"summary": "Against measurements on dense films and bulk glasses of oxides and oxynitrides, this method's mean error, and its root-mean-square error in a change, were: density 1% low and 5% (45 cases); Young's modulus 18% low and 21% (29 cases); index 1% high and 3% (34 cases); dielectric constant κ 3% low and 37% (76 cases); Tauc gap 13% low and 23% (31 cases, and 1 with no value). Over amorphous materials of all sorts, they were 1% high and 2% for 50 bond lengths, and 1% high and 13% for 53 coordination numbers. No formation energy or thermal conductivity was compared.", "properties": {"density": {"bar": "met", "least_change_taken_as_resolved": "12%"}, "Young's modulus": {"bar": "missed, with an error in a change of 21% (23% among films), against a bar of 11% and 64% for predicting no change", "least_change_taken_as_resolved": "26%"}, "refractive index": {"bar": "missed, with an error in a change of 4.1% among films, against a bar of 3.5% and 19% for predicting no change", "least_change_taken_as_resolved": "7%"}, "dielectric constant κ": {"bar": "missed, with an error in a change of 37% (45% among films), against a bar of 15% and 90% for predicting no change", "least_change_taken_as_resolved": "57%"}, "Tauc gap": {"bar": "missed, with an error in a change of 23%, against a bar of 9% and 39% for predicting no change", "least_change_taken_as_resolved": "26%"}, "mean bond length": {"bar": "missed, with an error in a change of 2.7% among films, against a bar of 2% and 22% for predicting no change", "least_change_taken_as_resolved": "4%"}, "mean coordination number": {"bar": "missed, with an error in a change of 13% (15% among films), against a bar of 10% and 69% for predicting no change", "least_change_taken_as_resolved": "17%"}}}, "atoms_in_the_cell": {"Al": 22, "La": 8, "O": 61, "Si": 8}, "density_g_per_cm3": 3.612, "youngs_modulus_gpa": 91.569, "mean_coordination": 4.789, "mean_bond_length_angstrom": 2.005, "formation_energy_ev_per_atom": -3.277, "bulk_modulus_gpa": 83.182, "shear_modulus_gpa": 34.777, "failures": [], "structure_from_the_learned_potential": {"cubic_cell_side_angstrom": 11.002, "positions_angstrom": {"Al": [[5.883, 4.845, 6.582], [9.611, 6.505, 6.485], [9.236, 3.679, 5.888], [4.997, 2.358, 10.268], [0.837, 8.787, 10.176], [7.427, 8.818, 10.267], [0.067, 8.142, 3.327], [2.649, 4.648, 6.814], [0.639, 5.371, 4.472], [2.358, 4.347, 9.879], [0.703, 2.659, 7.632], [10.009, 1.793, 3.254], [8.719, 3.334, 0.81], [7.903, 5.21, 9.11], [9.478, 7.32, 9.102], [9.481, 9.45, 7.463], [7.482, 3.323, 3.991], [5.81, 3.889, 1.768], [1.26, 0.127, 3.636], [3.001, 0.838, 6.268], [4.951, 7.743, 6.429], [3.797, 9.756, 4.02]], "La": [[1.497, 8.887, 6.211], [8.307, 6.49, 1.316], [1.992, 0.857, 0.119], [2.765, 2.892, 3.789], [4.727, 6.502, 3.223], [4.94, 10.233, 8.821], [7.256, 10.86, 1.924], [5.066, 6.237, 10.185]], "O": [[10.684, 7.526, 10.285], [0.12, 10.434, 10.232], [9.041, 0.439, 2.881], [2.134, 6.398, 7.028], [9.029, 0.837, 9.026], [10.365, 7.92, 7.223], [8.584, 10.093, 6.207], [7.37, 4.059, 5.659], [0.595, 1.652, 9.103], [6.469, 1.948, 3.802], [7.829, 8.75, 0.976], [5.924, 5.56, 1.173], [5.717, 8.449, 10.034], [1.703, 4.01, 8.252], [3.462, 6.882, 1.155], [10.372, 2.616, 1.657], [1.976, 4.534, 5.19], [9.15, 2.906, 4.306], [8.281, 7.203, 5.657], [3.319, 8.894, 2.633], [0.843, 4.539, 2.871], [0.743, 7.1, 4.576], [7.597, 3.807, 2.268], [0.415, 9.679, 4.03], [10.162, 5.166, 5.47], [2.228, 0.757, 2.305], [4.005, 3.804, 10.038], [7.072, 10.632, 10.294], [6.178, 8.942, 6.843], [7.027, 6.755, 3.312], [3.907, 8.453, 5.189], [2.259, 9.181, 0.183], [7.141, 9.142, 4.312], [8.203, 1.672, 0.372], [7.917, 6.825, 9.998], [1.43, 3.774, 0.323], [4.131, 7.622, 8.022], [0.978, 7.789, 1.9], [5.106, 10.829, 3.614], [10.086, 2.948, 7.138], [10.847, 10.526, 7.653], [4.29, 4.179, 6.771], [1.733, 8.427, 8.662], [7.993, 4.158, 10.449], [4.682, 4.169, 3.132], [8.65, 8.921, 8.902], [6.343, 0.267, 5.874], [2.568, 10.795, 4.819], [0.534, 1.638, 4.028], [4.273, 1.695, 5.336], [2.652, 6.099, 9.645], [9.968, 4.846, 0.938], [6.44, 5.213, 8.208], [3.946, 0.926, 10.083], [9.344, 7.792, 3.27], [5.467, 6.298, 5.649], [9.243, 5.811, 8.086], [1.86, 2.073, 6.468], [3.202, 10.535, 7.35], [5.441, 2.437, 0.943], [6.422, 1.857, 9.27]], "Si": [[2.497, 8.143, 1.444], [7.085, 9.82, 5.823], [10.592, 0.389, 9.008], [7.693, 1.101, 9.939], [0.254, 4.034, 1.436], [7.984, 7.71, 4.18], [5.553, 0.985, 4.669], [2.613, 7.104, 8.39]]}}, "structure_relaxed_by_dft": {"cubic_cell_side_angstrom": 11.013, "positions_angstrom": {"Al": [[5.891, 4.849, 6.592], [9.633, 6.505, 6.487], [9.241, 3.667, 5.904], [5.0, 2.36, 10.276], [0.827, 8.784, 10.184], [7.435, 8.838, 10.267], [0.062, 8.146, 3.335], [2.655, 4.649, 6.828], [0.636, 5.371, 4.488], [2.359, 4.356, 9.9], [0.712, 2.662, 7.656], [10.028, 1.802, 3.269], [8.727, 3.35, 0.824], [7.908, 5.221, 9.119], [9.485, 7.335, 9.091], [9.49, 9.465, 7.469], [7.485, 3.337, 4.001], [5.817, 3.896, 1.76], [1.253, 0.133, 3.649], [3.005, 0.842, 6.269], [4.951, 7.747, 6.432], [3.796, 9.765, 4.022]], "La": [[1.502, 8.898, 6.218], [8.3, 6.498, 1.299], [1.993, 0.805, 0.125], [2.761, 2.899, 3.796], [4.726, 6.501, 3.229], [4.953, 10.243, 8.806], [7.295, 10.862, 1.926], [5.077, 6.258, 10.183]], "O": [[10.685, 7.525, 10.288], [0.109, 10.431, 10.241], [9.096, 0.43, 2.87], [2.135, 6.402, 7.032], [9.043, 0.844, 9.045], [10.367, 7.926, 7.246], [8.587, 10.12, 6.224], [7.376, 4.063, 5.675], [0.605, 1.647, 9.122], [6.492, 1.945, 3.808], [7.832, 8.762, 0.967], [5.923, 5.566, 1.165], [5.72, 8.474, 10.038], [1.705, 4.021, 8.27], [3.466, 6.883, 1.158], [10.38, 2.641, 1.681], [1.985, 4.547, 5.199], [9.152, 2.907, 4.316], [8.311, 7.211, 5.655], [3.316, 8.902, 2.636], [0.849, 4.55, 2.888], [0.719, 7.104, 4.597], [7.6, 3.821, 2.276], [0.426, 9.682, 4.032], [10.173, 5.153, 5.483], [2.222, 0.769, 2.318], [4.004, 3.806, 10.058], [7.081, 10.654, 10.308], [6.188, 8.939, 6.841], [7.03, 6.756, 3.317], [3.911, 8.461, 5.191], [2.253, 9.18, 0.183], [7.166, 9.149, 4.311], [8.222, 1.688, 0.377], [7.907, 6.849, 9.99], [1.428, 3.793, 0.332], [4.129, 7.634, 8.02], [0.979, 7.795, 1.909], [5.113, 10.828, 3.607], [10.107, 2.942, 7.153], [10.862, 10.538, 7.661], [4.296, 4.183, 6.786], [1.731, 8.434, 8.673], [8.015, 4.191, 10.475], [4.692, 4.169, 3.13], [8.656, 8.941, 8.908], [6.334, 0.255, 5.873], [2.568, 10.806, 4.825], [0.538, 1.648, 4.051], [4.272, 1.691, 5.32], [2.662, 6.104, 9.652], [9.979, 4.874, 0.962], [6.439, 5.224, 8.224], [3.955, 0.924, 10.089], [9.354, 7.788, 3.256], [5.476, 6.302, 5.658], [9.239, 5.82, 8.087], [1.876, 2.085, 6.493], [3.22, 10.539, 7.342], [5.471, 2.437, 0.934], [6.435, 1.874, 9.282]], "Si": [[2.499, 8.144, 1.447], [7.093, 9.827, 5.825], [10.604, 0.389, 9.019], [7.705, 1.116, 9.956], [0.255, 4.054, 1.448], [7.999, 7.71, 4.176], [5.558, 0.982, 4.659], [2.613, 7.111, 8.397]]}}, "run_times": ["melt and quench on the learned potential PET-MAD-S 1.6 (with VASP's single points, to correct its pressure), 6 runs (99 to 102 atoms): 2,901 to 5,068 s each on 4 vCPUs (AMD EPYC, Intel Xeon).", "r²SCAN+rVV10 relaxation in VASP, 6 runs (99 to 102 atoms): 300 to 966 s each on 16 vCPUs (AMD EPYC, Intel Xeon).", "r²SCAN response to a field in VASP, 4 runs (99 to 102 atoms): 908 to 1,884 s each on 16 vCPUs (AMD EPYC, Intel Xeon).", "r²SCAN+rVV10 force constants in VASP, 4 runs (99 to 102 atoms): 519 to 907 s each on 16 vCPUs (AMD EPYC).", "r²SCAN+rVV10 elastic constants in VASP, with no result, 2 runs: 1,074 to 1,087 s each on 16 vCPUs (AMD EPYC).", "HSE06 levels in VASP, 4 runs (99 to 102 atoms): 146 to 223 s each on 16 vCPUs (AMD EPYC, Intel Xeon).", "r²SCAN optical spectrum in VASP, 4 runs (99 to 102 atoms): 482 to 948 s each on 16 vCPUs (AMD EPYC, Intel Xeon).", "r²SCAN+rVV10 elastic constants in VASP, 4 runs (99 to 102 atoms): 793 to 1,493 s each on 16 vCPUs (AMD EPYC, Intel Xeon)."]}